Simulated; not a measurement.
{"formula": "LuNiAl4", "space_group": "Cmcm", "property": "orbital make-up of the electronic states", "method": {"name": "r²SCAN, with Löwdin's projections of the states", "program": "our DFT code", "known_error": "In our tests on 61 crystals, our DFT code and VASP agreed within 0.05 eV on a centre and 1 point on a share nine times in ten, but another choice of orbitals often changes a share by 10 to 60% of itself, and typically moves a centre by 0.1 eV, or by 0.3 for an early metal's d and 0.7 for a metal's p."}, "notes": ["Our DFT code projects the states on free atoms' orbitals, made orthogonal by Löwdin's method, and our own script averages over energy, so counts and shares are approximate.", "A shell's centre is the mean energy of the middle 80% of its filled states, over all its element's atoms, and its marks are the means around their 10% and 90% points. Its count includes its share of the bonds, so a formally empty shell has one too.", "Energies are from the Fermi level, and states are counted down to −12 eV, or −17 for Lu 5d and Al 3p. A shell may have gaps between its marks, so its centre is a mean and needn't be a level. Weight in a distant band can pull a mark far out, and the centre too.", "Densities of states are of both spins, and are converged to about 5%, except beside narrow peaks and in dips. Those at the Fermi level are averaged over about 0.1 eV, so beside a steep edge they take in its tail.", "The rest of the states lies in shells that aren't named, such as most elements' outer s, or in no orbital, as between the atoms. Most metals' empty p shells aren't projected on, so their neighbours' counts and shares take in part of that weight.", "The d shell of Lu is wide enough to take in part of the neighbours' states, so its weight in the filled states and at the Fermi level can be too high.", "r²SCAN puts Lu's filled 4f levels too high, so their centre is too shallow.", "These states are calculated without spin–orbit coupling, which would split Lu 4f."], "structure": {"cell": {"a": 3.997, "b": 15.084, "c": 6.572}, "sites": [["Lu", "4c", 0, 0.3797, 0.25], ["Ni", "4c", 0, 0.7274, 0.25], ["Al", "4a", 0, 0, 0], ["Al", "4c", 0, 0.575, 0.25], ["Al", "8f", 0, 0.1879, 0.0529]], "relaxed_in": "r²SCAN", "starting_structure": "a calculated one from the Materials Project"}, "values": {"filled_shells": {"Lu 5d": {"electrons_per_atom": 2.5, "centre_eV": -2.75, "lower_mark_eV": -6.5, "upper_mark_eV": -0.5}, "Lu 4f": {"electrons_per_atom": 14.0, "centre_eV": -5.01, "lower_mark_eV": -5.1, "upper_mark_eV": -5.0}, "Ni 3d": {"electrons_per_atom": 8.9, "centre_eV": -2.68, "lower_mark_eV": -3.9, "upper_mark_eV": -1.5}, "Al 3p": {"electrons_per_atom": 2.2, "centre_eV": -3.72, "lower_mark_eV": -7.8, "upper_mark_eV": -1.0}}, "states_at_the_fermi_level_per_eV_per_atom": 0.3, "mean_states_per_eV_per_atom_in_ranges_from_the_fermi_level": {"−1.5 to 0 eV": 0.39, "−0.3 to 0 eV": 0.31, "0 to 0.3 eV": 0.25, "0 to 1.5 eV": 0.35}, "shares_at_the_fermi_level_percent": {"Al 3p": 44, "Lu 5d": 28, "Ni 3d": 14, "the rest": 15}, "states_at_the_fermi_level_per_eV_per_atom_of_its_element": {"Lu 5d": 0.5, "Lu 4f": 0.003, "Ni 3d": 0.25, "Al 3p": 0.2}}, "ground_state": {"method": "r²SCAN", "program": "our DFT code", "energy_above_hull_meV_per_atom": 8, "magnetic_order": "none"}, "notes_on_the_results": {"notes": ["Within 1.5 eV of the Fermi level the density of states, per eV and atom and averaged over about 0.1 eV, is highest (0.73) at the lower end of that range. Within 1.5 eV of the Fermi level it is lowest (0.22) at +0.30 eV."]}, "run_times": {"this_property": ["Our DFT code, r²SCAN single point with density of states (12 atoms, 486 k-points, 2,890-point k-mesh for the density of states): 50 s on 16 vCPUs (AMD EPYC)."]}}